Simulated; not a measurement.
{"formula": "PbCrO4", "space_group": "P2_1/c", "property": "a first look at the mean thermal expansion and, from orthorhombic up, each axis's", "method": {"name": "quasi-harmonic phonons in a learned potential, starting from the crystal as relaxed in r²SCAN", "program": "the learned potential PET-MAD", "settings": {"potential": "PET-MAD"}, "run_in": "PET-MAD", "by_quantity": ["bulk modulus: PET-MAD, Reuss's bound at 300 K, on a structure that the potential relaxed and DFT didn't", "Grüneisen parameter: PET-MAD, quasi-harmonic to first order, on a structure that the potential relaxed and DFT didn't, at 300 K", "heat capacity: PET-MAD, quasi-harmonic to first order, at constant pressure, on a structure that the potential relaxed and DFT didn't, at 300 K", "linear thermal expansion: PET-MAD, quasi-harmonic to first order, on a structure that the potential relaxed and DFT didn't, at 300 K; a mean over directions"], "in_general": "The potential, not DFT, relaxes the crystal, whose phonons are calculated with it pulled and pushed. Grüneisen's relation gives the expansion, at the volume of 0 K. A potential's phonons can change erratically with strain. Which axis expands most is often wrong. The potential gives the forces and stresses. Our own scripts relax the crystal and take its compliance and force constants by finite differences, phonopy interpolates those, and the scripts sum over the modes.", "caveats": ["This first-order formula was chosen here over the full quasi-harmonic one because it matched measured expansions better, and this crystal may have been among those compared."]}, "values": {"mean_linear_thermal_expansion_at_300_K_by_a_learned_potential_in_10⁻⁶/K": 18.6, "mean_linear_thermal_expansion_from_300_to_1000_K_by_a_learned_potential_in_10⁻⁶/K": null, "mean_Grüneisen_parameter_at_300_K_by_a_learned_potential": 1.12, "thermal_pressure_coefficient_at_300_K_by_a_learned_potential_in_MPa/K": 2.43, "Reuss_bulk_modulus_at_300_K_by_a_learned_potential_in_GPa": "38.3 (and 45.9 at 0 K without vibrations)", "heat_capacity_at_constant_pressure_at_300_K_by_a_learned_potential_in_J/(K·mol_of_atoms)": 19.6, "thermal_expansion_along_a_at_300_K_by_a_learned_potential_in_10⁻⁶/K": null, "thermal_expansion_along_b_at_300_K_by_a_learned_potential_in_10⁻⁶/K": null, "thermal_expansion_along_c_at_300_K_by_a_learned_potential_in_10⁻⁶/K": null}, "structure": {"cell": {"a": 6.805, "b": 7.437, "c": 8.741, "beta": 127.18}, "sites": [["Pb", "4e", 0.1803, 0.1406, 0.2825], ["Cr", "4e", 0.3206, 0.6649, 0.2013], ["O", "4e", 0.1437, 0.6556, 0.6267], ["O", "4e", 0.1936, 0.509, 0.2486], ["O", "4e", 0.3472, 0.5995, 0.0333], ["O", "4e", 0.3983, 0.2113, 0.1125]], "relaxed_in": "r²SCAN", "starting_structure": "a measured one from the Crystallography Open Database"}, "notes_on_the_results": {"notes": ["Thermal expansion, quasi-harmonic to first order, in the learned potential PET-MAD, which learned r²SCAN. The potential itself relaxed the crystal, to 14.64 Å³ per atom, and every value here is for that structure, which DFT didn't relax. The phonons are on a dense mesh, with the crystal pulled and pushed a little. This tool gives the axes only where the symmetry is clearly orthorhombic or higher. It leaves out electrons, spins, defects, melting and other changes of phase, and any anharmonicity beyond the modes' shift with strain.", "At 300 K the mean linear coefficient is 18.6 × 10⁻⁶/K. The mean coefficient is 15.6 at 100 K, 17.8 at 200 K, 19.0 at 400 K, 19.3 at 500 K and 19.6 at 700 K. By 1000 K its mean length has changed by over 1.7%, beyond which this first-order theory isn't trusted. At face value, and if the crystal stays solid, it gives an average of 19.4 from 300 to 1000 K, which isn't counted as a result. The modes and the stiffness are kept as at 0 K, so a real crystal's coefficient usually rises further when hot.", "At 300 K the coefficient is the mean Grüneisen parameter, 1.12, times the heat capacity, 2.16 J/(K cm³), over three times the bulk modulus, 43.5 GPa by Reuss's bound, all at the volume that zero-point motion gives at 0 K. The first two multiply to the thermal pressure coefficient, by which the pressure rises at fixed volume: 2.43 MPa/K.", "The lowest third of the modes, at 74 cm⁻¹ on average and with 48% of their kinetic energy on Pb, have a Grüneisen parameter of 1.92, and add 13.6 × 10⁻⁶/K to the mean coefficient. For the middle third (248 cm⁻¹, 87% on O) those are 0.67 and 4.3, and for the highest (704 cm⁻¹, 77% on O) 0.22 and 0.7.", "Zero-point motion changes the static crystal's volume by +0.61%, and warming to 300 K by a further +1.35%. That takes the bulk modulus from the static crystal's 45.9 GPa to 38.3. The heat capacity at 300 K is 19.2 J/(K·mol of atoms) at constant volume, and 19.6 at constant pressure."]}, "run_times": {"this_calculation": ["The learned potential PET-MAD, relaxation (24 atoms): 17 s on 4 vCPUs (Intel Xeon).", "The learned potential PET-MAD, relaxation, and quasi-harmonic phonons in supercells (24-atom unit cell): 3.0 min on 4 vCPUs (Intel Xeon).", "Together these used 13 vCPU-minutes."]}}